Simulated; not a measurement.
{"formula": "C7H10B2O5", "space_group": "P-1", "property": "refractive index and optical absorption", "method": {"name": "r²SCAN+rVV10 by independent particles, moved to HSE06's gap, without excitons, local fields, phonons or spin–orbit coupling", "program": "dft", "known_error": "In our tests on three crystals of molecules or rare-gas atoms the refractive index was 6 to 9% too high, partly because their relaxed cells are denser than the measured ones."}, "notes": ["Local fields, which are strong in a molecule or a molecular ion, would lower the index most along its bonds, and can halve the birefringence, though they hardly changed a carbonate's.", "The onsets rest on HSE06's gap, which is too narrow in such crystals, and leave out excitons, which lower a real edge and so take back much of that error, or reverse it. In our two tests, that gap lay 0.3 and 0.4 eV above the measured edge of absorption.", "Coordinates of k are in the reciprocal axes of the conventional cell.", "The remaining notes are on the crystal's structure and ground state.", "In a crystal of molecules, the gap in r²SCAN+rVV10 was typically 35 to 45% narrower than by G₀W₀ in our tests."], "structure": {"cell": {"a": 4.961, "b": 7.542, "c": 12.198, "alpha": 77.94, "beta": 80.51, "gamma": 77.41}, "sites": [["C", "2i", 0.0438, 0.0199, 0.2955], ["C", "2i", 0.0696, 0.8726, 0.2392], ["C", "2i", 0.1002, 0.1282, 0.8417], ["C", "2i", 0.163, 0.8255, 0.7332], ["C", "2i", 0.1739, 0.5678, 0.3413], ["C", "2i", 0.3056, 0.9705, 0.8656], ["C", "2i", 0.3365, 0.8197, 0.8127], ["H", "2i", 0.0155, 0.5248, 0.3058], ["H", "2i", 0.0873, 0.6092, 0.4226], ["H", "2i", 0.1885, 0.7101, 0.6897], ["H", "2i", 0.2389, 0.4176, 0.9951], ["H", "2i", 0.3076, 0.1455, 0.5], ["H", "2i", 0.3491, 0.4532, 0.3518], ["H", "2i", 0.3447, 0.633, 0.0932], ["H", "2i", 0.443, 0.9653, 0.9272], ["H", "2i", 0.4661, 0.7891, 0.3581], ["H", "2i", 0.4979, 0.6999, 0.8328], ["B", "2i", 0.0639, 0.2913, 0.9072], ["B", "2i", 0.2296, 0.016, 0.3885], ["O", "2i", 0.175, 0.1582, 0.4459], ["O", "2i", 0.1874, 0.5928, 0.0737], ["O", "2i", 0.2772, 0.718, 0.265], ["O", "2i", 0.2866, 0.3208, 0.9484], ["O", "2i", 0.4481, 0.8715, 0.4118]], "relaxed_in": "r²SCAN+rVV10", "starting_structure": "a measured one from the Crystallography Open Database"}, "values": {"refractive_index_at_long_wavelengths": 1.69, "electronic_permittivity": 2.85, "refractive_index_at_589_nm": 1.73, "refractive_index_at_589_nm_by_polarisation": {"at 53° from a": 1.5, "at 49° from b": 1.81, "at 35° from c": 1.85}, "birefringence_at_long_wavelengths": 0.303, "birefringence_at_589_nm": 0.341, "abbe_number": 25, "onset_of_direct_absorption_at_1_per_μm_eV": 4.63, "onset_above_band_gap_eV": 0.03, "onset_of_direct_absorption_at_10_per_μm_eV": 4.68, "direct_absorption_at_589_nm_per_μm": 0, "efficiency_of_an_ideal_solar_cell_0.5_μm_thick_by_direct_absorption_percent": 0.0}, "ground_state": {"method": "r²SCAN+rVV10", "program": "dft", "energy_above_hull_meV_per_atom": 207, "magnetic_order": "none"}, "notes_on_the_results": {"notes": ["Every transition is moved up by 0.76 eV, which makes the least direct gap 4.63 eV, as in HSE06. The band gap in HSE06 is 4.61 eV, and without phonons nothing is absorbed between the two.", "The transition across r²SCAN+rVV10's least direct gap, at the zone-boundary point k = (0.5, 0, 0.5), is forbidden or nearly so: its Kane energy 2|p|²/m is under 0.01 eV. The first transition at that point whose mean Kane energy is 1 eV or more lies 0.04 eV higher. But absorption is strong just above that gap, so the transition across the least direct gap doesn't describe the edge.", "Some polarisation reaches 1 per μm at 4.63 eV, and at 5.18 eV all of them do, a spread of 0.55 eV. The first polarisation lies at 32° from a and the last at 53° from b, 86° apart.", "Up to 12 eV, the mean ε₂, smoothed by 0.1 eV, has peaks of 4.8 at 5.6 eV and 0.69 at 7.9 eV.", "The remaining notes are on the crystal's structure and ground state.", "Its volume ends 5% smaller than in the measured structure from which it began. The calculation leaves out thermal and zero-point expansion."]}, "run_times": {"this_property": ["HSE06 single point with band energies (48 atoms, 16 k-points, bands at 4 k-points): 22 s on 16 vCPUs (AMD EPYC).", "r²SCAN+rVV10 single point with independent-particle optics (48 atoms, 40 k-points, 184 bands, k·p interpolation between the k-points): 28 s on 16 vCPUs (AMD EPYC).", "r²SCAN+rVV10 single point with independent-particle optics (48 atoms, 40 k-points, 1 k-point for the optics, 71 empty bands): 17 s on 16 vCPUs (AMD EPYC).", "Together these used 18 vCPU-minutes."]}}